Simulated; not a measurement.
{"series": "Loss of X from MnX2 as a radical, in the gas", "what_changes": "the ligand X", "about": "These values are gathered from the members' own records, and the series may have further members that aren't given here. A pair of members is compared in the methods that have both. The methods disagree on it if two put it in opposite orders, each by more than any stated margin, and it's otherwise too close to tell if one is within that margin. Signs are counted likewise. A percentage is null where the mean size is within the margin. Agreement between methods doesn't show that they're right.", "quantities": [{"quantity": "the reaction's enthalpy at 298 K, in kJ/mol", "methods_and_checks": ["Single points, in Gaussian bases, on PBE0-D3(BJ) structures, with shared vibrational and spin–orbit terms. CCSD(T) is in a triple-zeta basis, with MP2's correction to quadruple zeta. A member may never have been made. The check that follows covers only the members that are marked as within it. On 30 measured transition metals' bond enthalpies (nearly all to F, Cl or methyl, and none of them to Zr or Hf), ωB97M-V is off by a mean of 18 kJ/mol (4.8%), and passes the marks that were set beforehand."], "members": [{"member": "MnCp2 (X = Cp)", "note": "The methods disagree on the spin of MnCp2: the doublet is lower in r²SCAN-D4 and ωB97M(2). Every value is for the sextet. ", "ωB97M-V": 306.0, "PBE0-D3(BJ)": 281.9, "r²SCAN-D4": 269.9, "ωB97M(2)": 294.5, "CCSD(T)": 296.2}, {"member": "Mn(MeCp)2 (X = MeCp, methylcyclopentadienyl)", "note": "The reaction energy by ωB97M(2) lies 99 kJ/mol outside the range of ωB97M-V, PBE0-D3(BJ) and r²SCAN-D4. Either side may be wrong, as where one determinant describes a species badly. The methods disagree on the spin of Mn(MeCp)2: the sextet is lower in PBE0-D3(BJ). Every value is for the doublet.", "ωB97M-V": 301.9, "PBE0-D3(BJ)": 249.5, "r²SCAN-D4": 290.3, "ωB97M(2)": 400.9, "CCSD(T)": 301.0}, {"member": "Mn(EtCp)2 (X = EtCp, ethylcyclopentadienyl)", "note": "Without the double hybrid the functionals' values of the reaction energy still span 54 kJ/mol, and no CCSD(T) decides between them. The methods disagree on the spin of Mn(EtCp)2: the sextet is lower in PBE0-D3(BJ). Every value is for the doublet. Its own record has more doubts.", "ωB97M-V": 305.5, "PBE0-D3(BJ)": 251.1, "r²SCAN-D4": 290.9, "ωB97M(2)": 402.5}, {"member": "Mn(iPrCp)2 (X = iPrCp, isopropylcyclopentadienyl)", "note": "Without the double hybrid the functionals' values of the reaction energy still span 56 kJ/mol, and no CCSD(T) decides between them. The methods disagree on the spin of Mn(iPrCp)2: the sextet is lower in PBE0-D3(BJ). Every value is for the doublet. Its own record has more doubts.", "ωB97M-V": 309.9, "PBE0-D3(BJ)": 254.2, "r²SCAN-D4": 294.3, "ωB97M(2)": 406.1}, {"member": "Mn(C5Me5)2 (X = C5Me5, pentamethylcyclopentadienyl)", "note": "Without the double hybrid the functionals' values of the reaction energy still span 62 kJ/mol, and no CCSD(T) decides between them. Its own record has more doubts.", "ωB97M-V": 329.2, "PBE0-D3(BJ)": 267.3, "r²SCAN-D4": 309.0, "ωB97M(2)": 438.1}, {"member": "Mn(allyl)2 (X = allyl, allyl)", "note": "In ωB97M-V the sextet of Mn(allyl)2 is only 4 kJ/mol higher, which is too little to be sure of its spin. CCSD(T) is unsure for Mn(allyl)2, whose T1 diagnostic is 0.048. The DFT code warned of Mn(allyl)2 in CCSD(T) (failed full ci check), so that method's value is less sure. The DFT code warned of allyl in CCSD(T) (reference not lowest), so that method's value is less sure.", "ωB97M-V": 222.3, "PBE0-D3(BJ)": 204.9, "r²SCAN-D4": 224.2, "ωB97M(2)": 255.0, "CCSD(T)": 215.0}, {"member": "MnF2 (X = F)", "note": "It's within the check.", "ωB97M-V": 541.0, "PBE0-D3(BJ)": 526.1, "r²SCAN-D4": 538.4, "ωB97M(2)": 532.4, "CCSD(T)": 538.4}, {"member": "MnCl2 (X = Cl)", "note": "It's within the check.", "ωB97M-V": 447.6, "PBE0-D3(BJ)": 436.4, "r²SCAN-D4": 439.6, "ωB97M(2)": 434.2, "CCSD(T)": 432.7}, {"member": "MnBr2 (X = Br)", "note": "It's within the check.", "ωB97M-V": 380.5, "PBE0-D3(BJ)": 377.7, "r²SCAN-D4": 380.8, "ωB97M(2)": 378.0, "CCSD(T)": 377.9}, {"member": "MnI2 (X = I)", "note": "It's within the check.", "ωB97M-V": 311.3, "PBE0-D3(BJ)": 310.4, "r²SCAN-D4": 309.1, "ωB97M(2)": 311.4, "CCSD(T)": 310.7}, {"member": "Mn(OAc)2 (X = OAc, acetato)", "note": "The DFT code warned of OAc in CCSD(T) (other roots, reference not lowest), so that method's value is less sure.", "ωB97M-V": 483.3, "PBE0-D3(BJ)": 448.0, "r²SCAN-D4": 431.4, "ωB97M(2)": 467.9, "CCSD(T)": 479.8}, {"member": "Mn(acac)2 (X = acac, acetylacetonato)", "ωB97M-V": 449.1, "PBE0-D3(BJ)": 431.8, "r²SCAN-D4": 428.4, "ωB97M(2)": 438.3}, {"member": "Mn(tfac)2 (X = tfac, trifluoroacetylacetonato)", "ωB97M-V": 460.4, "PBE0-D3(BJ)": 443.7, "r²SCAN-D4": 441.3, "ωB97M(2)": 450.1}, {"member": "Mn(hfac)2 (X = hfac, hexafluoroacetylacetonato)", "ωB97M-V": 475.6, "PBE0-D3(BJ)": 460.8, "r²SCAN-D4": 458.4, "ωB97M(2)": 465.5}, {"member": "Mn(thd)2 (X = thd, 2,2,6,6-tetramethyl-3,5-heptanedionato)", "ωB97M-V": 459.4, "PBE0-D3(BJ)": 441.1, "r²SCAN-D4": 435.8, "ωB97M(2)": 448.9}, {"member": "Mn(nacnac)2 (X = nacnac, N,N'-dimethyl-2,4-pentanediiminato)", "ωB97M-V": 417.2, "PBE0-D3(BJ)": 396.3, "r²SCAN-D4": 387.9, "ωB97M(2)": 406.0}, {"member": "Mn(Me-amd)2 (X = Me-amd, N,N'-dimethylacetamidinato)", "note": "The DFT code warned of Me-amd in CCSD(T) (reference not lowest), so that method's value is less sure.", "ωB97M-V": 386.0, "PBE0-D3(BJ)": 364.9, "r²SCAN-D4": 355.5, "ωB97M(2)": 378.7, "CCSD(T)": 386.5}, {"member": "Mn(iPr-fmd)2 (X = iPr-fmd, N,N'-diisopropylformamidinato)", "ωB97M-V": 403.1, "PBE0-D3(BJ)": 382.4, "r²SCAN-D4": 371.5, "ωB97M(2)": 393.9}, {"member": "Mn(iPr-amd)2 (X = iPr-amd, N,N'-diisopropylacetamidinato)", "ωB97M-V": 404.5, "PBE0-D3(BJ)": 383.7, "r²SCAN-D4": 372.6, "ωB97M(2)": 394.2}, {"member": "Mn(guan)2 (X = guan, N,N'-diisopropyl-2-dimethylamidoguanidinato)", "ωB97M-V": 400.4, "PBE0-D3(BJ)": 375.0, "r²SCAN-D4": 361.1, "ωB97M(2)": 386.0}, {"member": "Mn(triaz)2 (X = triaz, 1,3-diisopropyltriazenido)", "ωB97M-V": 396.0, "PBE0-D3(BJ)": 368.3, "r²SCAN-D4": 357.6, "ωB97M(2)": 385.8}, {"member": "Mn(dmae)2 (X = dmae, 2-dimethylaminoethoxo)", "note": "Without the double hybrid the functionals' values of the reaction energy still span 51 kJ/mol, and no CCSD(T) decides between them.", "ωB97M-V": 436.7, "PBE0-D3(BJ)": 400.1, "r²SCAN-D4": 386.0, "ωB97M(2)": 427.5}, {"member": "Mn(dmamp)2 (X = dmamp, 1-dimethylamino-2-methyl-2-propoxo)", "note": "Without the double hybrid the functionals' values of the reaction energy still span 55 kJ/mol, and no CCSD(T) decides between them.", "ωB97M-V": 442.4, "PBE0-D3(BJ)": 403.1, "r²SCAN-D4": 387.1, "ωB97M(2)": 432.0}, {"member": "Mn(mmp)2 (X = mmp, 1-methoxy-2-methyl-2-propoxo)", "ωB97M-V": 430.6, "PBE0-D3(BJ)": 399.8, "r²SCAN-D4": 392.8, "ωB97M(2)": 422.4}, {"member": "Mn(dmp)2 (X = dmp, 3-dimethylaminopropyl)", "ωB97M-V": 322.7, "PBE0-D3(BJ)": 297.6, "r²SCAN-D4": 287.2, "ωB97M(2)": 311.2}], "agreement": {"margin": 4.0, "all methods": {"on_each_member's_sign": {"agree": 25, "disagree": 0}, "on_each_pair's_order": {"agree": 227, "disagree": 53, "too_close_to_tell": 20}}, "PBE0-D3(BJ) against ωB97M-V": {"on_each_member's_sign": {"agree": 25, "disagree": 0}, "on_each_pair's_order": {"agree": 277, "disagree": 7, "too_close_to_tell": 16}, "mean_difference": -26.7, "mean_absolute_difference_as_percent_of_the_mean_size": 6.8, "mean_absolute_difference_in_changes_between_members_as_percent_of_their_mean_size": 20.8}, "r²SCAN-D4 against ωB97M-V": {"on_each_member's_sign": {"agree": 25, "disagree": 0}, "on_each_pair's_order": {"agree": 265, "disagree": 14, "too_close_to_tell": 21}, "mean_difference": -24.9, "mean_absolute_difference_as_percent_of_the_mean_size": 6.4, "mean_absolute_difference_in_changes_between_members_as_percent_of_their_mean_size": 22.3}, "ωB97M(2) against ωB97M-V": {"on_each_member's_sign": {"agree": 25, "disagree": 0}, "on_each_pair's_order": {"agree": 248, "disagree": 34, "too_close_to_tell": 18}, "mean_difference": 9.56, "mean_absolute_difference_as_percent_of_the_mean_size": 6.4, "mean_absolute_difference_in_changes_between_members_as_percent_of_their_mean_size": 41.7}, "CCSD(T) against ωB97M-V": {"on_each_member's_sign": {"agree": 9, "disagree": 0}, "on_each_pair's_order": {"agree": 35, "disagree": 1}, "mean_difference": -4.63, "mean_absolute_difference_as_percent_of_the_mean_size": 1.3, "mean_absolute_difference_in_changes_between_members_as_percent_of_their_mean_size": 4.7}}}, {"quantity": "the length of the bond that breaks, in Å", "methods_and_checks": ["Relaxed in PBE0-D3(BJ), in the DFT code. On 33 measured gas-phase bond lengths, PBE0-D3(BJ) is off by a mean of 0.009 Å (0.5%), and passes the marks that were set beforehand."], "members": [{"member": "MnF2 (X = F)", "PBE0-D3(BJ)": 1.787}, {"member": "MnCl2 (X = Cl)", "PBE0-D3(BJ)": 2.174}, {"member": "MnBr2 (X = Br)", "PBE0-D3(BJ)": 2.317}, {"member": "MnI2 (X = I)", "PBE0-D3(BJ)": 2.519}]}]}